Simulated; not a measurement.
{"formula": "Sr3MoO6", "space_group": "R-3", "property": "band gap", "method": {"name": "HSE06, without phonons or spin–orbit coupling, but for the values that name the coupling", "program": "dft", "known_error": "In our tests on 25 oxides of early transition metals to which it gave 2 to 4 eV, HSE06 missed the measured gap, mostly an edge of absorption, by 0.4 eV on average, and was usually too wide."}, "notes": ["Coordinates of k are in the reciprocal axes of the conventional cell."], "structure": {"cell": {"a": 9.817, "c": 11.451}, "sites": [["Sr", "18f", 0.0411, 0.2698, 0.2052], ["Mo", "3a", 0, 0, 0], ["Mo", "3b", 0, 0, 0.5], ["O", "18f", 0.0259, 0.1709, 0.9014], ["O", "18f", 0.0255, 0.1763, 0.4069]], "relaxed_in": "r²SCAN", "starting_structure": "a calculated one from the Alexandria database"}, "values": {"band_gap_eV": 3.92, "gap_type": "direct", "valence_top_at": "zone-boundary point k = (0.5, 0.5, 0)", "conduction_bottom_at": "zone-boundary point k = (0.5, 0.5, 0)", "least_direct_gap_eV": 3.92, "band_gap_with_spin_orbit_eV": 3.91}, "ground_state": {"method": "r²SCAN", "program": "dft", "energy_above_hull_meV_per_atom": 27, "band_gap_eV": 2.91, "magnetic_order": "none"}, "notes_on_the_results": {"notes": ["The valence bands are as high at a point near k = (0.1, 0.24, 1), to within 0.01 eV.", "The gap with spin–orbit coupling is HSE06's, less the 0.01 eV that the coupling takes from the gap in r²SCAN on this structure.", "The remaining notes are on the crystal's structure and ground state.", "The crystal lies 27 meV per atom above another structure of this formula, one built by analogy with a form of Sr₃WO₆, in space group P1."]}, "run_times": {"this_property": ["HSE06 single point with band energies (20 atoms, 32 k-points, bands at 1 k-point): 23 s on 16 vCPUs (AMD EPYC).", "r²SCAN+SOC single point with band energies (20 atoms, 32 k-points, with a search for the band edges over many further k-points): 11 s on 16 vCPUs (AMD EPYC).", "Together these used 9.1 vCPU-minutes.", "Of these, the runs added for a study of the band edges with spin–orbit coupling (methods run: r²SCAN+SOC) used 2.9 vCPU-minutes.", "A calculation may also rest on runs that weren't added for it."]}}